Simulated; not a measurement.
{"formula": "BaSrY4Cu2O10", "space_group": "Pmc2_1", "property": "magnetic ground state among collinear orders", "method": {"name": "r²SCAN", "program": "dft", "known_error": "On insulators without a U in our tests, it told rightly whether a magnet has a net moment or is an antiferromagnet in 124 of 135, missed measured ordered moments by 0.4 μB on average, and gave an order to 9 of 22 that really have none. Its competing phases and elements may have used any of our builds. Put on one zero, their energies agreed within 0.13 meV per atom in nine of ten, but about one magnetic run in fifty ended in another state."}, "notes": ["The moments are spins alone, and a site's is that within a sphere whose radius is about 0.4 of its atom's shortest bond.", "A label such as Cu1 counts that element's sites, in the structure's order."], "caution": "Some of these results are doubtful; see the notes after them.", "structure": {"cell": {"a": 5.632, "b": 7.13, "c": 12.071}, "sites": [["Ba", "2a", 0, 0.1826, 0.0001], ["Sr", "2b", 0.5, 0.3296, 0.185], ["Y", "2a", 0, 0.3551, 0.6682], ["Y", "2a", 0, 0.3635, 0.3812], ["Y", "2b", 0.5, 0.1346, 0.8062], ["Y", "2b", 0.5, 0.1455, 0.5205], ["Cu", "2a", 0, 0.0334, 0.2544], ["Cu", "2b", 0.5, 0.4687, 0.9321], ["O", "2a", 0, 0.328, 0.193], ["O", "2b", 0.5, 0.1736, 0.9985], ["O", "4c", 0.2424, 0.0863, 0.6618], ["O", "4c", 0.2471, 0.1054, 0.3658], ["O", "4c", 0.2582, 0.4007, 0.8189], ["O", "4c", 0.2583, 0.4174, 0.5277]], "relaxed_in": "r²SCAN", "starting_structure": "a calculated one from the Materials Project"}, "values": {"magnetic_order": "antiferromagnetic", "kind_of_order_is_decided_in_this_method": true, "net_moment_μB_per_formula_unit": 0.0, "site_moments_μB": {"Cu1": [0.63, -0.63], "Cu2": [0.63, -0.63], "O3": [0.09, -0.09], "O4": [0.09, -0.09], "O5": [0.09, -0.09], "O6": [0.08, -0.08]}, "list_of_orders": [{"order": "the ground state's order (spins opposed in half of the Cu1–Cu2 pairs at 5.01 Å, half at 5.72 Å, none of the Cu2–Cu2 pairs at 6.05 Å, none of the Cu1–Cu1 pairs at 6.05 Å and all at 7.13 Å)", "energy_meV_per_magnetic_atom": -8.8}, {"order": "spins opposed in half of the Cu1–Cu2 pairs at 5.01 Å, half at 5.72 Å, none of the Cu2–Cu2 pairs at 6.05 Å, none of the Cu1–Cu1 pairs at 6.05 Å and none at 7.13 Å", "energy_meV_per_magnetic_atom": -8.8}, {"order": "spins opposed in none of the Cu1–Cu2 pairs at 5.01 Å, all at 5.72 Å, all of the Cu2–Cu2 pairs at 6.05 Å, all of the Cu1–Cu1 pairs at 6.05 Å and none at 7.13 Å", "energy_meV_per_magnetic_atom": -7.8}, {"order": "spins opposed in all of the Cu1–Cu2 pairs at 5.01 Å, none at 5.72 Å, all of the Cu2–Cu2 pairs at 6.05 Å, all of the Cu1–Cu1 pairs at 6.05 Å and none at 7.13 Å", "energy_meV_per_magnetic_atom": -6.3}, {"order": "parallel spins", "energy_meV_per_magnetic_atom": 0}]}, "ground_state": {"method": "r²SCAN", "program": "dft", "energy_above_hull_meV_per_atom": 21}, "notes_on_the_results": {"notes": ["By their coarse meshes of k-points, the list's energies can be several meV off.", "Spins are opposed in half of the Cu1–Cu2 pairs at 5.01 Å and in half at 5.03 Å. The spins form alternating (110) layers, 4.4 Å apart.", "This is the lowest state found from 21 collinear starts. The list's distances and energies, per Cu, are from rougher runs with fewer k-points, on the structure relaxed from parallel spins. With the full k-points, and relaxed only where that promised a gain, this state lies 9.0 meV per Cu below parallel spins. Relaxing this order promised next to no gain, so its structure is the one to which the parallel start relaxed. The list leaves out further states, from −5.6 up.", "Without a U, the gap in r²SCAN of a compound with moments on an open d shell can be several times too narrow."]}}